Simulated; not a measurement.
{"material": "amorphous SiO₂/largely crystalline HfO₂ with an oxide layer of 75% Li and 25% Ga", "family": "dipole layers between amorphous silica and largely crystalline hafnia", "design": {"dopant": "Li", "codopant": "Ga", "share": 25}, "added_cations_1e14_per_cm2": {"Ga": 1.81, "Li": 5.44}, "method": "Learned potentials made this structure. NEP89 quenched the two films, and PET-MAD relaxed them, and then, with every mass set to 25 u, melted the middle of the stack at 5000 K, held it at 3200 K for 4.5 ps, cooled it to 1400 K in 9 ps and then to 100 K, and relaxed it. r²SCAN at 500 eV (PAW, Γ point, dipole correction) then relaxed it for up to 12 steps, towards 0.12 eV/Å. Atoms tagged 0 stayed where the potentials put them, and those tagged 2 moved as one body. The undoped stacks' and crystalline oxides' values were calculated beforehand in the DFT code, with the same PAW files. A threshold shift is the vacuum step of a blank, which is the same stack with a layer of HfO₂, less this stack's.", "check_against_measurements": "This method missed its check: for six elements, differences between mean shifts were 0.32 V off, where 0.25 was allowed and predicting no change gives 0.44. That supports a large change's direction, and not its size. The other quantities are unchecked. No measured shift was compared for Ga. No measured shift was compared for Li.", "limits": "There is no silicon channel, gate metal or fixed charge, and the layer was put at the interface by hand. The potentials have no explicit long-range electrostatics. PET-MAD's energies favour large dipoles more than r²SCAN's do, so it probably exaggerates differences between layers. The slab's free faces can set its gap. The melt's height is fixed by an assumed volume for each oxide, which the added thickness mostly repeats.", "note": "This is one small glass. Its step scatters from glass to glass by 0.6 to 1.2 V, depending on the layer, so only the mean of many is a prediction. A state's shares are as the DFT code divides it among the atoms, and another division would give other shares.", "zero_of_the_shifts": "The blank only adds HfO₂ to HfO₂, which should shift nothing, yet its vacuum step lies 0.26 ± 0.05 V from that of the stack with no layer, for an unknown cause. So the zero of these shifts is unsure by about that much, and those from the blank were mostly more negative than the measured ones.", "threshold_shift_of_all_cells_V": {"mean": -0.715, "standard_error": 0.075, "cells": 126, "mean_from_the_stack_with_no_layer": -0.449}, "r2SCAN": {"vacuum_step_hafnia_less_silica_eV": -0.642, "slab_gap_eV": 4.465, "highest_filled_state_shares": {"Si": 0.0, "O": 0.95, "Hf": 0.05, "Li": 0.0, "Ga": 0.0}, "lowest_empty_state_shares": {"Si": 0.15, "O": 0.61, "Hf": 0.12, "Li": 0.08, "Ga": 0.05}, "threshold_shift_V": -0.21, "largest_force_left_eV_per_angstrom": 0.103, "dopants": {"Ga": {"effective_coordination_number": 3.87, "oxygen_bond_angstrom": 1.846, "share_of_its_oxygens_on_Si": 0.43, "share_of_its_oxygens_on_Hf": 0.43}, "Li": {"effective_coordination_number": 2.94, "oxygen_bond_angstrom": 1.955, "share_of_its_oxygens_on_Si": 0.35, "share_of_its_oxygens_on_Hf": 0.65}}, "Si_O_Si_bridges": 41, "oxygens_on_one_Si": 14, "O_O_bonds": 0}, "structure_from_the_learned_potentials": {"cell_angstrom": [10.5, 10.5, 28.0], "elements": "Si O Si O O O O O O Si O O O O Si Si O Si O Si O O O O Si O Si Si O O Si O O Si Si Si O O O Si O Si O O O Si Si Si Si O O O O O O O O O O O Si Si O O Si O O Si O O O O O O O Hf Hf O O Hf O O O Hf O O Hf O Hf O O Hf O Hf O O Hf Hf O O Hf O O Hf O O O O Hf Hf Hf O O O O O Hf O Hf O O O O O O O O Hf Hf O O O Hf Hf Hf O O O O O O Hf Hf O Li O O Li O O Li Ga Li Li O Ga Li O", "tags": "00010100001101010001111001111001111101100101001000011001000111011110001111212111112121212121211111221211212122221112212222211211122122121222122211111111111111", "positions_angstrom": [[9.522, 5.212, 6.612], [1.116, 10.161, 7.823], [8.882, 2.516, 6.606], [2.021, 7.932, 10.236], [2.77, 6.05, 5.78], [4.622, 5.719, 13.844], [8.828, 3.955, 5.829], [6.67, 3.954, 9.178], [2.35, 8.626, 5.898], [1.227, 9.735, 6.233], [1.669, 6.379, 12.415], [7.607, 5.784, 12.458], [7.623, 1.512, 6.339], [4.39, 8.561, 10.035], [9.323, 7.994, 6.552], [3.382, 4.629, 9.338], [2.025, 3.406, 5.518], [4.542, 7.228, 9.063], [2.175, 1.933, 7.568], [2.974, 9.242, 10.461], [8.668, 1.389, 10.734], [0.203, 1.251, 9.361], [8.487, 3.256, 12.746], [5.944, 7.46, 8.244], [6.15, 8.318, 6.864], [2.673, 9.706, 11.962], [0.814, 6.257, 13.832], [9.461, 7.844, 9.66], [2.754, 0.186, 9.679], [8.635, 5.38, 7.98], [1.447, 2.0, 6.111], [3.778, 9.058, 17.678], [5.8, 2.242, 11.189], [4.844, 10.255, 17.741], [7.442, 7.366, 11.856], [9.37, 2.757, 11.392], [1.71, 0.561, 5.39], [4.119, 3.236, 9.655], [8.214, 8.484, 12.713], [3.375, 7.465, 6.348], [9.518, 6.581, 5.77], [8.555, 4.793, 13.353], [7.717, 8.217, 6.444], [4.474, 5.785, 9.756], [3.365, 7.484, 7.974], [2.111, 4.739, 6.494], [1.418, 6.559, 10.825], [8.258, 4.146, 8.955], [6.875, 0.624, 7.505], [3.033, 4.495, 7.789], [9.944, 7.774, 8.058], [8.14, 4.604, 14.9], [9.057, 4.031, 10.37], [5.924, 9.937, 6.957], [8.842, 2.826, 8.204], [9.686, 9.411, 10.078], [4.935, 7.755, 5.893], [0.576, 4.932, 6.992], [10.242, 9.147, 5.864], [10.379, 6.712, 10.405], [9.265, 0.4, 9.558], [5.687, 2.68, 9.637], [5.98, 1.523, 8.497], [7.99, 7.419, 10.291], [2.967, 9.749, 13.568], [5.827, 7.447, 12.026], [0.439, 7.657, 14.507], [1.67, 0.915, 8.721], [10.326, 1.927, 6.234], [8.086, 10.448, 8.35], [0.377, 2.605, 11.89], [2.078, 5.112, 10.238], [6.905, 0.825, 13.509], [5.367, 3.121, 14.735], [1.534, 4.629, 22.605], [8.532, 4.959, 16.852], [8.539, 6.074, 21.075], [10.107, 3.556, 17.094], [8.68, 8.713, 18.247], [8.278, 0.008, 17.242], [10.291, 6.098, 16.918], [8.692, 1.093, 18.89], [6.782, 2.238, 20.599], [10.473, 2.012, 18.374], [1.527, 2.186, 22.542], [10.205, 0.604, 16.8], [3.282, 3.482, 22.182], [1.515, 6.328, 18.923], [6.784, 3.488, 22.186], [3.094, 6.025, 16.87], [5.037, 9.88, 22.602], [3.235, 2.261, 18.376], [10.28, 7.481, 20.584], [10.263, 7.424, 18.436], [7.26, 3.7, 17.579], [3.286, 3.089, 13.049], [5.231, 1.848, 13.094], [0.33, 9.382, 15.572], [6.787, 10.208, 20.788], [8.539, 9.886, 22.6], [5.819, 2.642, 16.647], [3.287, 4.952, 20.79], [0.891, 8.585, 17.276], [3.318, 7.269, 18.339], [10.283, 10.208, 20.778], [4.76, 0.707, 19.049], [3.281, 2.231, 20.594], [1.626, 5.181, 14.773], [5.037, 0.823, 21.08], [10.286, 8.735, 22.168], [1.534, 0.82, 21.067], [10.275, 2.235, 20.588], [8.762, 9.47, 15.357], [1.642, 3.514, 18.631], [8.517, 6.184, 18.938], [8.535, 2.193, 22.551], [5.037, 6.071, 21.078], [4.859, 3.337, 18.304], [3.288, 8.734, 22.172], [6.797, 7.486, 20.593], [3.29, 7.48, 20.589], [3.288, 10.204, 20.781], [5.031, 4.632, 22.61], [1.614, 0.967, 18.9], [3.408, 8.32, 14.092], [1.536, 7.438, 22.537], [5.126, 6.624, 18.893], [1.48, 4.815, 17.101], [6.941, 7.541, 18.406], [8.546, 7.442, 22.55], [6.786, 4.959, 20.796], [2.87, 3.341, 16.354], [8.534, 0.827, 21.073], [1.536, 6.066, 21.071], [3.508, 4.276, 14.601], [5.029, 2.189, 22.555], [7.28, 6.597, 16.737], [5.042, 7.439, 22.548], [8.536, 4.637, 22.606], [10.285, 4.953, 20.786], [1.609, 10.331, 14.292], [6.792, 8.736, 22.178], [10.282, 3.482, 22.178], [1.537, 9.88, 22.592], [6.476, 3.616, 19.27], [4.464, 1.019, 16.745], [6.252, 8.453, 14.712], [7.771, 7.618, 15.332], [6.328, 9.527, 17.687], [7.266, 1.365, 16.217], [7.982, 2.1, 14.461], [7.403, 9.628, 13.922], [5.507, 5.56, 12.113], [1.51, 1.566, 12.985], [10.019, 5.435, 13.298], [5.014, 7.519, 13.788], [1.792, 3.8, 11.869], [4.114, 0.388, 13.632]]}, "structure_after_r2SCAN": {"cell_angstrom": [10.5, 10.5, 28.0], "elements": "Si O Si O O O O O O Si O O O O Si Si O Si O Si O O O O Si O Si Si O O Si O O Si Si Si O O O Si O Si O O O Si Si Si Si O O O O O O O O O O O Si Si O O Si O O Si O O O O O O O Hf Hf O O Hf O O O Hf O O Hf O Hf O O Hf O Hf O O Hf Hf O O Hf O O Hf O O O O Hf Hf Hf O O O O O Hf O Hf O O O O O O O O Hf Hf O O O Hf Hf Hf O O O O O O Hf Hf O Li O O Li O O Li Ga Li Li O Ga Li O", "tags": "00010100001101010001111001111001111101100101001000011001000111011110001111212111112121212121211111221211212122221112212222211211122122121222122211111111111111", "positions_angstrom": [[9.522, 5.212, 6.612], [1.116, 10.161, 7.823], [8.882, 2.516, 6.606], [1.996, 7.893, 10.078], [2.77, 6.05, 5.78], [4.782, 5.769, 13.798], [8.828, 3.955, 5.829], [6.67, 3.954, 9.178], [2.35, 8.626, 5.898], [1.227, 9.735, 6.233], [1.789, 6.373, 12.306], [7.683, 5.759, 12.386], [7.623, 1.512, 6.339], [4.382, 8.554, 10.032], [9.323, 7.994, 6.552], [3.39, 4.617, 9.328], [2.025, 3.406, 5.518], [4.542, 7.228, 9.063], [2.175, 1.933, 7.568], [2.933, 9.197, 10.395], [8.711, 1.38, 10.722], [0.2, 1.256, 9.332], [8.587, 3.231, 12.661], [5.944, 7.46, 8.244], [6.15, 8.318, 6.864], [2.56, 9.533, 11.904], [0.94, 6.208, 13.714], [9.481, 7.839, 9.65], [2.756, 0.18, 9.671], [8.635, 5.38, 7.98], [1.447, 2.0, 6.111], [4.085, 8.899, 17.357], [5.89, 2.281, 11.143], [5.104, 10.14, 17.425], [7.505, 7.339, 11.785], [9.467, 2.74, 11.323], [1.71, 0.561, 5.39], [4.128, 3.223, 9.637], [8.319, 8.426, 12.635], [3.375, 7.465, 6.348], [9.518, 6.581, 5.77], [8.662, 4.768, 13.251], [7.717, 8.217, 6.444], [4.468, 5.781, 9.744], [3.365, 7.484, 7.974], [2.111, 4.739, 6.494], [1.431, 6.538, 10.743], [8.258, 4.146, 8.955], [6.875, 0.624, 7.505], [3.033, 4.495, 7.789], [9.944, 7.774, 8.058], [8.273, 4.522, 14.785], [9.116, 4.025, 10.328], [5.924, 9.937, 6.957], [8.842, 2.826, 8.204], [9.71, 9.405, 10.067], [4.935, 7.755, 5.893], [0.576, 4.932, 6.992], [10.242, 9.147, 5.864], [10.374, 6.699, 10.407], [9.275, 0.385, 9.546], [5.696, 2.69, 9.611], [5.98, 1.523, 8.497], [8.001, 7.405, 10.212], [3.054, 9.741, 13.432], [5.899, 7.44, 11.95], [0.603, 7.626, 14.357], [1.67, 0.915, 8.721], [10.326, 1.927, 6.234], [8.086, 10.448, 8.35], [0.477, 2.6, 11.826], [2.056, 5.079, 10.168], [7.015, 0.829, 13.379], [5.545, 3.151, 14.625], [1.812, 4.488, 22.314], [8.762, 4.909, 16.708], [8.817, 5.933, 20.784], [10.349, 3.488, 16.886], [8.957, 8.62, 18.002], [8.507, -0.081, 17.016], [10.53, 6.031, 16.669], [8.947, 0.995, 18.643], [7.06, 2.097, 20.308], [10.728, 1.908, 18.13], [1.805, 2.045, 22.251], [10.447, 0.53, 16.574], [3.561, 3.34, 21.89], [1.801, 6.193, 18.616], [7.062, 3.347, 21.894], [3.39, 5.811, 16.563], [5.315, 9.739, 22.31], [3.454, 2.144, 18.093], [10.559, 7.34, 20.293], [10.54, 7.357, 18.173], [7.527, 3.615, 17.423], [3.434, 3.137, 12.994], [5.337, 1.865, 13.007], [0.539, 9.351, 15.404], [7.065, 10.067, 20.497], [8.818, 9.745, 22.308], [6.113, 2.568, 16.458], [3.565, 4.811, 20.498], [1.189, 8.517, 17.064], [3.609, 7.111, 18.013], [10.562, 10.066, 20.487], [5.004, 0.574, 18.743], [3.56, 2.09, 20.303], [1.756, 5.105, 14.606], [5.315, 0.682, 20.788], [10.565, 8.594, 21.876], [1.813, 0.679, 20.776], [10.554, 2.094, 20.297], [8.967, 9.432, 15.147], [1.863, 3.397, 18.462], [8.776, 6.076, 18.65], [8.813, 2.052, 22.26], [5.315, 5.93, 20.787], [5.09, 3.217, 18.069], [3.566, 8.592, 21.881], [7.075, 7.345, 20.302], [3.569, 7.339, 20.298], [3.567, 10.063, 20.49], [5.309, 4.491, 22.318], [1.871, 0.833, 18.605], [3.538, 8.368, 14.064], [1.814, 7.297, 22.246], [5.401, 6.494, 18.59], [1.655, 4.696, 16.944], [7.198, 7.468, 18.136], [8.825, 7.301, 22.259], [7.064, 4.818, 20.505], [2.994, 3.19, 16.188], [8.813, 0.686, 20.782], [1.814, 5.925, 20.78], [3.704, 4.316, 14.572], [5.308, 2.048, 22.264], [7.533, 6.553, 16.468], [5.32, 7.298, 22.257], [8.814, 4.496, 22.315], [10.564, 4.812, 20.494], [1.767, 10.402, 14.2], [7.07, 8.595, 21.886], [10.56, 3.341, 21.886], [1.816, 9.739, 22.301], [6.701, 3.488, 19.047], [4.766, 0.904, 16.42], [6.393, 8.496, 14.623], [7.984, 7.571, 15.031], [6.604, 9.44, 17.432], [7.558, 1.314, 15.998], [8.184, 2.076, 14.264], [7.541, 9.65, 13.799], [5.632, 5.539, 12.13], [1.647, 1.665, 13.058], [10.117, 5.43, 13.179], [5.134, 7.566, 13.727], [1.909, 3.806, 11.868], [4.2, 0.361, 13.291]]}, "run_times": ["melt and quench of 2 cells with the learned potential PET-MAD, 64 runs (158 atoms): 2,067 to 6,569 s each on 4 vCPUs (AMD EPYC, Intel Xeon).", "r²SCAN relaxation, 126 runs (158 atoms): 96 to 869 s each on 16 vCPUs (AMD EPYC, Intel Xeon).", "HSE06 single point, 4 runs (158 atoms): 362 to 880 s each on 16 vCPUs (AMD EPYC, Intel Xeon)."]}